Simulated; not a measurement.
{"material": "amorphous Al₀.₉Ga₀.₁O₁.₅ on GaN", "family": "amorphous insulators on GaN and silicon carbide", "design": {"channel": "GaN", "host": "Al", "guest": "Ga", "share": 0.1, "nitrogen": 0}, "what": "one periodic stack of amorphous Al₀.₉Ga₀.₁O₁.₅ and GaN(0001), with two interfaces", "formula": "Al47Ga125H18N120O87", "method": "Quenched from the melt with the learned potential PET-MAD, and partly relaxed in r²SCAN with the channel's inner planes held. The barriers use this stack's line-up, HSE06 edges for the channel, and dielectric-dependent PBE0 edges for the vibrating glass. The channel is two mirrored halves, whose backs are capped with hydrogen and face each other across a gap.", "check_against_measurements": {"summary": "Barriers for holes were compared with 18 photoemission values from three groups, mostly of simple oxides on GaN. A change of insulator within one group's values was 0.63 eV off, against 1.03 eV for predicting no change, but among the metal oxides alone it was hardly better than predicting no change. Barriers for electrons failed the same check (1.6 eV off, no better than no change), and oxynitrides, the interface's own dipole and the other properties are unchecked.", "properties": {"barrier for holes": {"bar": "missed, with an error in a change of 0.63 eV, where 0.5 was allowed and predicting no change gives 1.03", "least_change_taken_as_resolved": "0.65 eV"}}, "failed": {"barrier for electrons": "an error in a change of 1.63 eV, against a bar of 0.50 and 1.60 for predicting no change"}}, "known_limit": "Against 12 measured cases on GaN and SiC, ten of this method's conduction edges were within about 0.8 eV, as often high as low. MgO's was about 3 eV too low, and that of an oxide of Al and Ti 1.5 eV too high. So a change in the barrier for electrons between insulators was no better than predicting none.", "caveats": ["By our own rule, a cell is partly crystallised if its cations' strongest Bragg peak is over half a perfect crystal's. Glassy ones have 0.15 to 0.4 of it, and some lie between.", "The hybrid's gaps of these glasses can miss those of real films by about 2 eV either way. Silica's is 9.9 eV against a measured 8.9 (Afanas'ev and Stesmans, 2000), and MgO's barriers on GaN are 2.3 eV for holes and 0.1 for electrons, against a measured 1.2 and 2.8 (Supardan and colleagues, 2019)."], "against_photoemission": "This very pair wasn't compared. In the check's Al₂O₃ on GaN, the insulator's conduction edge over the channel's valence edge is 0.13 eV above the median of 3 series of measurements (whose values span 0.8 eV), and the barrier for holes is within 0.1 eV of the median of 2 series of measurements (whose values span 0.8 eV). This design may miss by another amount.", "quench_ps": 13.8, "partly_crystallised": false, "strongest_bragg_peak_of_the_cations": 0.335, "barriers_ev": {"electrons": 2.585, "holes": 1.057}, "r2scan_gap_at_one_k_point_ev": 1.808, "largest_force_left_ev_angstrom": 0.107, "structure_from_learned_potential": {"lattice_angstrom": [[9.567, 5.524, 0.0], [-9.567, 5.524, 0.0], [0.0, 0.0, 45.906]], "sites_fractional": [["Ga", 0.9916, 0.496, 0.6095], ["Ga", 0.1671, 0.8289, 0.6109], ["Ga", 0.003, 0.9917, 0.6118], ["Ga", 0.1681, 0.3298, 0.6093], ["Ga", 0.3259, 0.6556, 0.6104], ["Ga", 0.3368, 0.16, 0.6124], ["Ga", 0.4957, 0.4944, 0.6108], ["Ga", 0.6641, 0.8252, 0.6095], ["Ga", 0.5019, 0.9949, 0.6112], ["Ga", 0.6633, 0.3267, 0.6084], ["Ga", 0.82, 0.6565, 0.6122], ["Ga", 0.8354, 0.1599, 0.6102], ["N", 0.1622, 0.6612, 0.5968], ["N", 0.3338, 0.9918, 0.5969], ["N", 0.1681, 0.1597, 0.5977], ["N", 0.3311, 0.4949, 0.5958], ["N", 0.4949, 0.8252, 0.598], ["N", 0.4975, 0.3297, 0.5969], ["N", 0.6609, 0.6603, 0.5961], ["N", 0.8354, 0.992, 0.597], ["N", 0.6683, 0.1608, 0.5965], ["N", 0.8268, 0.496, 0.5961], ["N", 0.9943, 0.8219, 0.5989], ["N", 0.9985, 0.3306, 0.5976], ["Ga", 0.1664, 0.6665, 0.5544], ["Ga", 0.3336, 0.9992, 0.5546], ["Ga", 0.1673, 0.1654, 0.5549], ["Ga", 0.3335, 0.4997, 0.5539], ["Ga", 0.499, 0.8324, 0.5547], ["Ga", 0.499, 0.333, 0.5545], ["Ga", 0.666, 0.6656, 0.5541], ["Ga", 0.8341, 0.9989, 0.5545], ["Ga", 0.6668, 0.1657, 0.5541], ["Ga", 0.8325, 0.5002, 0.554], ["Ga", 0.9989, 0.8316, 0.5552], ["Ga", 0.9998, 0.3331, 0.5545], ["N", 0.0, 0.5, 0.5407], ["N", 0.1667, 0.8333, 0.5407], ["N", 0.0, 0.0, 0.5407], ["N", 0.1667, 0.3333, 0.5407], ["N", 0.3333, 0.6667, 0.5407], ["N", 0.3333, 0.1667, 0.5407], ["N", 0.5, 0.5, 0.5407], ["N", 0.6667, 0.8333, 0.5407], ["N", 0.5, 0.0, 0.5407], ["N", 0.6667, 0.3333, 0.5407], ["N", 0.8333, 0.6667, 0.5407], ["N", 0.8333, 0.1667, 0.5407], ["Ga", 0.0, 0.5, 0.498], ["Ga", 0.1667, 0.8333, 0.498], ["Ga", 0.0, 0.0, 0.498], ["Ga", 0.1667, 0.3333, 0.498], ["Ga", 0.3333, 0.6667, 0.498], ["Ga", 0.3333, 0.1667, 0.498], ["Ga", 0.5, 0.5, 0.498], ["Ga", 0.6667, 0.8333, 0.498], ["Ga", 0.5, 0.0, 0.498], ["Ga", 0.6667, 0.3333, 0.498], ["Ga", 0.8333, 0.6667, 0.498], ["Ga", 0.8333, 0.1667, 0.498], ["N", 0.1667, 0.6667, 0.4841], ["N", 0.3333, 1.0, 0.4841], ["N", 0.1667, 0.1667, 0.4841], ["N", 0.3333, 0.5, 0.4841], ["N", 0.5, 0.8333, 0.4841], ["N", 0.5, 0.3333, 0.4841], ["N", 0.6667, 0.6667, 0.4841], ["N", 0.8333, 1.0, 0.4841], ["N", 0.6667, 0.1667, 0.4841], ["N", 0.8333, 0.5, 0.4841], ["N", 0.0, 0.8333, 0.4841], ["N", 1.0, 0.3333, 0.4841], ["Ga", 0.1667, 0.6667, 0.4415], ["Ga", 0.3333, 1.0, 0.4415], ["Ga", 0.1667, 0.1667, 0.4415], ["Ga", 0.3333, 0.5, 0.4415], ["Ga", 0.5, 0.8333, 0.4415], ["Ga", 0.5, 0.3333, 0.4415], ["Ga", 0.6667, 0.6667, 0.4415], ["Ga", 0.8333, 1.0, 0.4415], ["Ga", 0.6667, 0.1667, 0.4415], ["Ga", 0.8333, 0.5, 0.4415], ["Ga", 0.0, 0.8333, 0.4415], ["Ga", 1.0, 0.3333, 0.4415], ["N", 0.0, 0.5, 0.4275], ["N", 0.1667, 0.8333, 0.4275], ["N", 0.0, 0.0, 0.4275], ["N", 0.1667, 0.3333, 0.4275], ["N", 0.3333, 0.6667, 0.4275], ["N", 0.3333, 0.1667, 0.4275], ["N", 0.5, 0.5, 0.4275], ["N", 0.6667, 0.8333, 0.4275], ["N", 0.5, 0.0, 0.4275], ["N", 0.6667, 0.3333, 0.4275], ["N", 0.8333, 0.6667, 0.4275], ["N", 0.8333, 0.1667, 0.4275], ["Ga", 0.0, 0.5, 0.3849], ["Ga", 0.1667, 0.8333, 0.3849], ["Ga", 0.0, 0.0, 0.3849], ["Ga", 0.1667, 0.3333, 0.3849], ["Ga", 0.3333, 0.6667, 0.3849], ["Ga", 0.3333, 0.1667, 0.3849], ["Ga", 0.5, 0.5, 0.3849], ["Ga", 0.6667, 0.8333, 0.3849], ["Ga", 0.5, 0.0, 0.3849], ["Ga", 0.6667, 0.3333, 0.3849], ["Ga", 0.8333, 0.6667, 0.3849], ["Ga", 0.8333, 0.1667, 0.3849], ["N", 0.1667, 0.6667, 0.371], ["N", 0.3333, 1.0, 0.371], ["N", 0.1667, 0.1667, 0.371], ["N", 0.3333, 0.5, 0.371], ["N", 0.5, 0.8333, 0.371], ["N", 0.5, 0.3333, 0.371], ["N", 0.6667, 0.6667, 0.371], ["N", 0.8333, 1.0, 0.371], ["N", 0.6667, 0.1667, 0.371], ["N", 0.8333, 0.5, 0.371], ["N", 0.0, 0.8333, 0.371], ["N", 1.0, 0.3333, 0.371], ["H", 0.3333, 1.0, 0.3487], ["H", 0.1667, 0.1667, 0.3487], ["H", 0.3333, 0.5, 0.3487], ["H", 0.5, 0.8333, 0.3487], ["H", 0.6667, 0.6667, 0.3487], ["H", 0.6667, 0.1667, 0.3487], ["H", 0.8333, 0.5, 0.3487], ["H", 0.0, 0.8333, 0.3487], ["H", 1.0, 0.3333, 0.3487], ["Ga", 0.0033, 0.5, 0.0031], ["Ga", 0.1673, 0.8349, 0.0022], ["Ga", 0.0023, 0.998, 0.9976], ["Ga", 0.1724, 0.3374, 0.0005], ["Ga", 0.3377, 0.6642, 0.0001], ["Ga", 0.3362, 0.1646, 0.0005], ["Ga", 0.5023, 0.5016, 0.0025], ["Ga", 0.6665, 0.8403, 0.9981], ["Ga", 0.4991, 0.9975, 0.0019], ["Ga", 0.6665, 0.3309, 0.9974], ["Ga", 0.8336, 0.6637, 0.0], ["Ga", 0.8447, 0.1687, 0.998], ["N", 0.1715, 0.6681, 0.0139], ["N", 0.334, 0.0003, 0.0161], ["N", 0.1672, 0.1661, 0.0124], ["N", 0.3367, 0.5003, 0.0156], ["N", 0.5006, 0.8315, 0.0151], ["N", 0.5033, 0.3331, 0.0139], ["N", 0.6707, 0.6727, 0.0128], ["N", 0.8376, 0.0003, 0.0128], ["N", 0.6731, 0.1675, 0.0113], ["N", 0.8321, 0.4969, 0.0138], ["N", 0.9964, 0.8313, 0.0139], ["N", 0.0046, 0.3344, 0.0149], ["Ga", 0.1683, 0.6675, 0.0568], ["Ga", 0.3335, 0.0003, 0.0575], ["Ga", 0.1664, 0.1662, 0.0559], ["Ga", 0.3335, 0.5002, 0.0574], ["Ga", 0.5003, 0.8327, 0.0569], ["Ga", 0.5007, 0.3328, 0.0565], ["Ga", 0.6678, 0.6688, 0.0561], ["Ga", 0.8339, 1.0, 0.0557], ["Ga", 0.6684, 0.1676, 0.0555], ["Ga", 0.8323, 0.4993, 0.0565], ["Ga", 0.9991, 0.8336, 0.0565], ["Ga", 0.0004, 0.3327, 0.057], ["N", 0.0, 0.5, 0.0705], ["N", 0.1667, 0.8333, 0.0705], ["N", 0.0, 0.0, 0.0705], ["N", 0.1667, 0.3333, 0.0705], ["N", 0.3333, 0.6667, 0.0705], ["N", 0.3333, 0.1667, 0.0705], ["N", 0.5, 0.5, 0.0705], ["N", 0.6667, 0.8333, 0.0705], ["N", 0.5, 0.0, 0.0705], ["N", 0.6667, 0.3333, 0.0705], ["N", 0.8333, 0.6667, 0.0705], ["N", 0.8333, 0.1667, 0.0705], ["Ga", 0.0, 0.5, 0.1132], ["Ga", 0.1667, 0.8333, 0.1132], ["Ga", 0.0, 0.0, 0.1132], ["Ga", 0.1667, 0.3333, 0.1132], ["Ga", 0.3333, 0.6667, 0.1132], ["Ga", 0.3333, 0.1667, 0.1132], ["Ga", 0.5, 0.5, 0.1132], ["Ga", 0.6667, 0.8333, 0.1132], ["Ga", 0.5, 0.0, 0.1132], ["Ga", 0.6667, 0.3333, 0.1132], ["Ga", 0.8333, 0.6667, 0.1132], ["Ga", 0.8333, 0.1667, 0.1132], ["N", 0.1667, 0.6667, 0.1271], ["N", 0.3333, 1.0, 0.1271], ["N", 0.1667, 0.1667, 0.1271], ["N", 0.3333, 0.5, 0.1271], ["N", 0.5, 0.8333, 0.1271], ["N", 0.5, 0.3333, 0.1271], ["N", 0.6667, 0.6667, 0.1271], ["N", 0.8333, 1.0, 0.1271], ["N", 0.6667, 0.1667, 0.1271], ["N", 0.8333, 0.5, 0.1271], ["N", 0.0, 0.8333, 0.1271], ["N", 1.0, 0.3333, 0.1271], ["Ga", 0.1667, 0.6667, 0.1697], ["Ga", 0.3333, 1.0, 0.1697], ["Ga", 0.1667, 0.1667, 0.1697], ["Ga", 0.3333, 0.5, 0.1697], ["Ga", 0.5, 0.8333, 0.1697], ["Ga", 0.5, 0.3333, 0.1697], ["Ga", 0.6667, 0.6667, 0.1697], ["Ga", 0.8333, 1.0, 0.1697], ["Ga", 0.6667, 0.1667, 0.1697], ["Ga", 0.8333, 0.5, 0.1697], ["Ga", 0.0, 0.8333, 0.1697], ["Ga", 1.0, 0.3333, 0.1697], ["N", 0.0, 0.5, 0.1837], ["N", 0.1667, 0.8333, 0.1837], ["N", 0.0, 0.0, 0.1837], ["N", 0.1667, 0.3333, 0.1837], ["N", 0.3333, 0.6667, 0.1837], ["N", 0.3333, 0.1667, 0.1837], ["N", 0.5, 0.5, 0.1837], ["N", 0.6667, 0.8333, 0.1837], ["N", 0.5, 0.0, 0.1837], ["N", 0.6667, 0.3333, 0.1837], ["N", 0.8333, 0.6667, 0.1837], ["N", 0.8333, 0.1667, 0.1837], ["Ga", 0.0, 0.5, 0.2263], ["Ga", 0.1667, 0.8333, 0.2263], ["Ga", 0.0, 0.0, 0.2263], ["Ga", 0.1667, 0.3333, 0.2263], ["Ga", 0.3333, 0.6667, 0.2263], ["Ga", 0.3333, 0.1667, 0.2263], ["Ga", 0.5, 0.5, 0.2263], ["Ga", 0.6667, 0.8333, 0.2263], ["Ga", 0.5, 0.0, 0.2263], ["Ga", 0.6667, 0.3333, 0.2263], ["Ga", 0.8333, 0.6667, 0.2263], ["Ga", 0.8333, 0.1667, 0.2263], ["N", 0.1667, 0.6667, 0.2402], ["N", 0.3333, 1.0, 0.2402], ["N", 0.1667, 0.1667, 0.2402], ["N", 0.3333, 0.5, 0.2402], ["N", 0.5, 0.8333, 0.2402], ["N", 0.5, 0.3333, 0.2402], ["N", 0.6667, 0.6667, 0.2402], ["N", 0.8333, 1.0, 0.2402], ["N", 0.6667, 0.1667, 0.2402], ["N", 0.8333, 0.5, 0.2402], ["N", 0.0, 0.8333, 0.2402], ["N", 1.0, 0.3333, 0.2402], ["H", 0.3333, 1.0, 0.2625], ["H", 0.1667, 0.1667, 0.2625], ["H", 0.3333, 0.5, 0.2625], ["H", 0.5, 0.8333, 0.2625], ["H", 0.6667, 0.6667, 0.2625], ["H", 0.6667, 0.1667, 0.2625], ["H", 0.8333, 0.5, 0.2625], ["H", 0.0, 0.8333, 0.2625], ["H", 1.0, 0.3333, 0.2625], ["Al", 0.6482, 0.5043, 0.9445], ["Al", 0.321, 0.4937, 0.67], ["O", 0.4205, 0.3879, 0.7997], ["Ga", 0.3668, 0.298, 0.7646], ["O", 0.728, 0.8267, 0.8117], ["O", 0.4448, 0.9631, 0.7447], ["Al", 0.8683, 0.5492, 0.769], ["Al", 0.6135, 0.807, 0.7241], ["O", 0.206, 0.9451, 0.7601], ["O", 0.933, 0.1934, 0.9614], ["O", 0.6901, 0.4409, 0.761], ["O", 0.0086, 0.9105, 0.7966], ["O", 0.4726, 0.4829, 0.748], ["Ga", 0.5727, 0.0879, 0.7783], ["Al", 0.4764, 0.4534, 0.8896], ["O", 0.9598, 0.1088, 0.8326], ["Al", 0.7974, 0.484, 0.6649], ["Al", 0.0443, 0.8675, 0.9343], ["O", 0.3693, 0.6548, 0.9601], ["O", 0.8758, 0.5734, 0.8641], ["O", 0.2086, 0.4581, 0.7518], ["Al", 0.8461, 0.4129, 0.8752], ["Al", 0.3082, 0.8482, 0.8509], ["O", 0.0059, 0.167, 0.7028], ["O", 0.002, 0.4921, 0.9625], ["O", 0.9522, 0.2029, 0.7497], ["O", 0.3862, 0.753, 0.8607], ["O", 0.1926, 0.3535, 0.851], ["O", 0.441, 0.5886, 0.9067], ["O", 0.6783, 0.2658, 0.8776], ["O", 0.4512, 0.7183, 0.7436], ["O", 0.2044, 0.0083, 0.9179], ["Ga", 0.0351, 0.1638, 0.6653], ["O", 0.9462, 0.4502, 0.7598], ["Al", 0.8671, 0.2635, 0.7724], ["O", 0.6731, 0.7789, 0.8701], ["Al", 0.6416, 0.3095, 0.7317], ["O", 0.6635, 0.8221, 0.6503], ["O", 0.2329, 0.1399, 0.8261], ["O", 0.4756, 0.5166, 0.6501], ["Al", 0.4994, 0.1891, 0.8745], ["O", 0.9515, 0.6663, 0.7973], ["Al", 0.9792, 0.1086, 0.9343], ["O", 0.1542, 0.7654, 0.8716], ["Al", 0.3707, 0.5432, 0.7293], ["O", 0.1715, 0.8169, 0.6521], ["O", 0.7964, 0.4583, 0.7029], ["Ga", 0.0508, 0.3781, 0.942], ["Al", 0.6036, 0.5292, 0.7761], ["O", 0.209, 0.6958, 0.776], ["O", 0.4804, 0.1554, 0.7982], ["O", 0.5555, 0.8693, 0.9101], ["O", 0.8552, 0.1245, 0.6498], ["O", 0.0454, 0.0033, 0.6531], ["Al", 0.3327, 0.1868, 0.9259], ["O", 0.1536, 0.5207, 0.9077], ["O", 0.2563, 0.406, 0.7037], ["Al", 0.3863, 0.0609, 0.7257], ["Al", 0.7026, 0.9928, 0.9282], ["Al", 0.6937, 0.9392, 0.7911], ["O", 0.3811, 0.1402, 0.6491], ["O", 0.7105, 0.9689, 0.702], ["Al", 0.9148, 0.552, 0.9397], ["O", 0.6465, 0.8808, 0.9599], ["O", 0.9641, 0.8807, 0.8553], ["Al", 0.3133, 0.9637, 0.9441], ["Al", 0.8464, 0.8863, 0.8826], ["O", 0.468, 0.5273, 0.8529], ["Al", 0.3423, 0.0661, 0.8208], ["Al", 0.0193, 0.284, 0.8327], ["Al", 0.1164, 0.5093, 0.7748], ["O", 0.0017, 0.987, 0.9556], ["O", 0.1505, 0.8539, 0.9632], ["O", 0.4542, 0.2264, 0.7428], ["Al", 0.1207, 0.2944, 0.7305], ["O", 0.4772, 0.1722, 0.913], ["Al", 0.1294, 0.0175, 0.7394], ["O", 0.5107, 0.5097, 0.9619], ["Al", 0.5014, 0.7376, 0.8839], ["Al", 0.0458, 0.0173, 0.8277], ["Al", 0.8403, 0.7553, 0.7975], ["Al", 0.9809, 0.7406, 0.8763], ["Al", 0.8532, 0.7568, 0.7279], ["O", 0.7528, 0.6991, 0.7623], ["O", 0.2212, 0.0077, 0.7056], ["O", 0.9162, 0.8106, 0.9057], ["O", 0.8229, 0.6292, 0.9582], ["Al", 0.1208, 0.8148, 0.7877], ["O", 0.1933, 0.1959, 0.7478], ["O", 0.7506, 0.6077, 0.6512], ["O", 0.563, 0.0238, 0.6512], ["O", 0.7063, 0.2164, 0.7513], ["O", 0.3167, 0.825, 0.9229], ["Al", 0.143, 0.6471, 0.6642], ["O", 0.6764, 0.321, 0.6491], ["O", 0.2056, 0.3869, 0.9611], ["Al", 0.863, 0.046, 0.7286], ["O", 0.43, 0.2973, 0.8655], ["O", 0.7073, 0.7251, 0.7062], ["Al", 0.9724, 0.608, 0.711], ["O", 0.7031, 0.1423, 0.9338], ["O", 0.0241, 0.3668, 0.8001], ["O", 0.4475, 0.9548, 0.9641], ["O", 0.9678, 0.358, 0.8623], ["O", 0.6631, 0.357, 0.9567], ["O", 0.0358, 0.6944, 0.9197], ["O", 0.1767, 0.3277, 0.6496], ["O", 0.2692, 0.6086, 0.6496], ["Al", 0.6943, 0.9861, 0.6652], ["O", 0.6291, 0.4841, 0.9078], ["Al", 0.3669, 0.5004, 0.941], ["Al", 0.182, 0.6935, 0.9039], ["O", 0.5141, 0.894, 0.7924], ["O", 0.7228, 0.9254, 0.753], ["Al", 0.106, 0.9039, 0.6765], ["O", 0.9692, 0.5291, 0.6492], ["O", 0.7527, 0.1202, 0.7958], ["O", 0.9523, 0.6798, 0.7423], ["O", 0.9526, 0.9419, 0.7306], ["O", 0.6914, 0.5867, 0.8111], ["O", 0.4046, 0.0351, 0.8549], ["Al", 0.6694, 0.2668, 0.9213], ["Al", 0.5336, 0.1643, 0.6645], ["Al", 0.387, 0.8075, 0.765], ["O", 0.3477, 0.1395, 0.9616], ["O", 0.2416, 0.8803, 0.8173], ["Ga", 0.6272, 0.6674, 0.8368], ["O", 0.8513, 0.4142, 0.9148], ["O", 0.0615, 0.2597, 0.9122], ["O", 0.3423, 0.3438, 0.9176], ["Al", 0.3449, 0.3397, 0.8364], ["O", 0.4647, 0.6394, 0.6934], ["O", 0.9655, 0.751, 0.692], ["Al", 0.6191, 0.6611, 0.6715], ["Al", 0.1165, 0.3814, 0.8832], ["Al", 0.4565, 0.8211, 0.9435], ["O", 0.1221, 0.6116, 0.7004], ["O", 0.543, 0.1711, 0.7017], ["O", 0.8469, 0.0057, 0.9087]]}, "structure_after_r2scan": {"lattice_angstrom": [[9.567, 5.524, 0.0], [-9.567, 5.524, 0.0], [0.0, 0.0, 45.906]], "sites_fractional": [["Ga", 0.9915, 0.4993, 0.6101], ["Ga", 0.1667, 0.8328, 0.6114], ["Ga", 0.0027, 0.9957, 0.6123], ["Ga", 0.1682, 0.3329, 0.6096], ["Ga", 0.325, 0.6587, 0.6108], ["Ga", 0.3366, 0.1639, 0.6126], ["Ga", 0.4961, 0.4983, 0.6112], ["Ga", 0.664, 0.829, 0.6101], ["Ga", 0.5011, 0.9982, 0.6118], ["Ga", 0.6631, 0.3294, 0.609], ["Ga", 0.8197, 0.6596, 0.6126], ["Ga", 0.8349, 0.1631, 0.6104], ["N", 0.1616, 0.6646, 0.597], ["N", 0.3338, 0.9952, 0.5971], ["N", 0.1678, 0.1629, 0.5977], ["N", 0.3311, 0.4983, 0.5959], ["N", 0.4946, 0.8285, 0.5982], ["N", 0.498, 0.3334, 0.597], ["N", 0.6611, 0.6642, 0.5963], ["N", 0.8352, 0.9952, 0.5971], ["N", 0.6678, 0.1634, 0.5967], ["N", 0.8266, 0.4987, 0.5963], ["N", 0.9943, 0.8258, 0.5991], ["N", 0.9983, 0.3338, 0.5977], ["Ga", 0.1663, 0.6669, 0.5546], ["Ga", 0.3337, 0.9995, 0.5549], ["Ga", 0.1673, 0.1657, 0.555], ["Ga", 0.3336, 0.5001, 0.5541], ["Ga", 0.499, 0.8328, 0.555], ["Ga", 0.4991, 0.3335, 0.5547], ["Ga", 0.6661, 0.6661, 0.5544], ["Ga", 0.8341, 0.9991, 0.5547], ["Ga", 0.6668, 0.166, 0.5544], ["Ga", 0.8324, 0.5004, 0.5543], ["Ga", 0.9988, 0.832, 0.5555], ["Ga", 0.9998, 0.3336, 0.5547], ["N", 0.0, 0.5, 0.5407], ["N", 0.1667, 0.8333, 0.5407], ["N", 0.0, 0.0, 0.5407], ["N", 0.1667, 0.3333, 0.5407], ["N", 0.3333, 0.6667, 0.5407], ["N", 0.3333, 0.1667, 0.5407], ["N", 0.5, 0.5, 0.5407], ["N", 0.6667, 0.8333, 0.5407], ["N", 0.5, 0.0, 0.5407], ["N", 0.6667, 0.3333, 0.5407], ["N", 0.8333, 0.6667, 0.5407], ["N", 0.8333, 0.1667, 0.5407], ["Ga", 0.0, 0.5, 0.498], ["Ga", 0.1667, 0.8333, 0.498], ["Ga", 0.0, 0.0, 0.498], ["Ga", 0.1667, 0.3333, 0.498], ["Ga", 0.3333, 0.6667, 0.498], ["Ga", 0.3333, 0.1667, 0.498], ["Ga", 0.5, 0.5, 0.498], ["Ga", 0.6667, 0.8333, 0.498], ["Ga", 0.5, 0.0, 0.498], ["Ga", 0.6667, 0.3333, 0.498], ["Ga", 0.8333, 0.6667, 0.498], ["Ga", 0.8333, 0.1667, 0.498], ["N", 0.1667, 0.6667, 0.4841], ["N", 0.3333, 1.0, 0.4841], ["N", 0.1667, 0.1667, 0.4841], ["N", 0.3333, 0.5, 0.4841], ["N", 0.5, 0.8333, 0.4841], ["N", 0.5, 0.3333, 0.4841], ["N", 0.6667, 0.6667, 0.4841], ["N", 0.8333, 1.0, 0.4841], ["N", 0.6667, 0.1667, 0.4841], ["N", 0.8333, 0.5, 0.4841], ["N", 0.0, 0.8333, 0.4841], ["N", 1.0, 0.3333, 0.4841], ["Ga", 0.1667, 0.6667, 0.4415], ["Ga", 0.3333, 1.0, 0.4415], ["Ga", 0.1667, 0.1667, 0.4415], ["Ga", 0.3333, 0.5, 0.4415], ["Ga", 0.5, 0.8333, 0.4415], ["Ga", 0.5, 0.3333, 0.4415], ["Ga", 0.6667, 0.6667, 0.4415], ["Ga", 0.8333, 1.0, 0.4415], ["Ga", 0.6667, 0.1667, 0.4415], ["Ga", 0.8333, 0.5, 0.4415], ["Ga", 0.0, 0.8333, 0.4415], ["Ga", 1.0, 0.3333, 0.4415], ["N", 0.0, 0.5, 0.4275], ["N", 0.1667, 0.8333, 0.4275], ["N", 0.0, 0.0, 0.4275], ["N", 0.1667, 0.3333, 0.4275], ["N", 0.3333, 0.6667, 0.4275], ["N", 0.3333, 0.1667, 0.4275], ["N", 0.5, 0.5, 0.4275], ["N", 0.6667, 0.8333, 0.4275], ["N", 0.5, 0.0, 0.4275], ["N", 0.6667, 0.3333, 0.4275], ["N", 0.8333, 0.6667, 0.4275], ["N", 0.8333, 0.1667, 0.4275], ["Ga", 0.0, 0.5, 0.3849], ["Ga", 0.1667, 0.8333, 0.3849], ["Ga", 0.0, 0.0, 0.3849], ["Ga", 0.1667, 0.3333, 0.3849], ["Ga", 0.3333, 0.6667, 0.3849], ["Ga", 0.3333, 0.1667, 0.3849], ["Ga", 0.5, 0.5, 0.3849], ["Ga", 0.6667, 0.8333, 0.3849], ["Ga", 0.5, 0.0, 0.3849], ["Ga", 0.6667, 0.3333, 0.3849], ["Ga", 0.8333, 0.6667, 0.3849], ["Ga", 0.8333, 0.1667, 0.3849], ["N", 0.1667, 0.6667, 0.371], ["N", 0.3333, 1.0, 0.371], ["N", 0.1667, 0.1667, 0.371], ["N", 0.3333, 0.5, 0.371], ["N", 0.5, 0.8333, 0.371], ["N", 0.5, 0.3333, 0.371], ["N", 0.6667, 0.6667, 0.371], ["N", 0.8333, 1.0, 0.371], ["N", 0.6667, 0.1667, 0.371], ["N", 0.8333, 0.5, 0.371], ["N", 0.0, 0.8333, 0.371], ["N", 1.0, 0.3333, 0.371], ["H", 0.3333, 1.0, 0.3487], ["H", 0.1667, 0.1667, 0.3487], ["H", 0.3333, 0.5, 0.3487], ["H", 0.5, 0.8333, 0.3487], ["H", 0.6667, 0.6667, 0.3487], ["H", 0.6667, 0.1667, 0.3487], ["H", 0.8333, 0.5, 0.3487], ["H", 0.0, 0.8333, 0.3487], ["H", 1.0, 0.3333, 0.3487], ["Ga", 0.0027, 0.5026, 0.0032], ["Ga", 0.1681, 0.8386, 0.0022], ["Ga", 0.0027, 0.0007, 0.9973], ["Ga", 0.172, 0.3406, 0.0004], ["Ga", 0.3386, 0.6677, 0.0003], ["Ga", 0.337, 0.1679, 0.0005], ["Ga", 0.5024, 0.5048, 0.0026], ["Ga", 0.6671, 0.844, 0.998], ["Ga", 0.4998, 0.0009, 0.002], ["Ga", 0.6671, 0.3349, 0.997], ["Ga", 0.8336, 0.6672, 0.0002], ["Ga", 0.8453, 0.1716, 0.998], ["N", 0.1718, 0.6711, 0.0138], ["N", 0.335, 0.0038, 0.0162], ["N", 0.1677, 0.169, 0.0123], ["N", 0.337, 0.5031, 0.0157], ["N", 0.5014, 0.8348, 0.0152], ["N", 0.5043, 0.3366, 0.0139], ["N", 0.671, 0.676, 0.013], ["N", 0.8386, 0.0034, 0.0128], ["N", 0.674, 0.1712, 0.0112], ["N", 0.8322, 0.5001, 0.014], ["N", 0.9968, 0.8343, 0.0141], ["N", 0.0049, 0.3372, 0.015], ["Ga", 0.1684, 0.6678, 0.0566], ["Ga", 0.3337, 0.0007, 0.0575], ["Ga", 0.1664, 0.1665, 0.0556], ["Ga", 0.3334, 0.5004, 0.0573], ["Ga", 0.5004, 0.8331, 0.0568], ["Ga", 0.5008, 0.3332, 0.0563], ["Ga", 0.6679, 0.6693, 0.056], ["Ga", 0.8341, 0.0002, 0.0555], ["Ga", 0.6686, 0.1682, 0.0553], ["Ga", 0.8321, 0.4996, 0.0564], ["Ga", 0.9989, 0.8338, 0.0564], ["Ga", 0.0005, 0.333, 0.0569], ["N", 0.0, 0.5, 0.0705], ["N", 0.1667, 0.8333, 0.0705], ["N", 0.0, 0.0, 0.0705], ["N", 0.1667, 0.3333, 0.0705], ["N", 0.3333, 0.6667, 0.0705], ["N", 0.3333, 0.1667, 0.0705], ["N", 0.5, 0.5, 0.0705], ["N", 0.6667, 0.8333, 0.0705], ["N", 0.5, 0.0, 0.0705], ["N", 0.6667, 0.3333, 0.0705], ["N", 0.8333, 0.6667, 0.0705], ["N", 0.8333, 0.1667, 0.0705], ["Ga", 0.0, 0.5, 0.1132], ["Ga", 0.1667, 0.8333, 0.1132], ["Ga", 0.0, 0.0, 0.1132], ["Ga", 0.1667, 0.3333, 0.1132], ["Ga", 0.3333, 0.6667, 0.1132], ["Ga", 0.3333, 0.1667, 0.1132], ["Ga", 0.5, 0.5, 0.1132], ["Ga", 0.6667, 0.8333, 0.1132], ["Ga", 0.5, 0.0, 0.1132], ["Ga", 0.6667, 0.3333, 0.1132], ["Ga", 0.8333, 0.6667, 0.1132], ["Ga", 0.8333, 0.1667, 0.1132], ["N", 0.1667, 0.6667, 0.1271], ["N", 0.3333, 1.0, 0.1271], ["N", 0.1667, 0.1667, 0.1271], ["N", 0.3333, 0.5, 0.1271], ["N", 0.5, 0.8333, 0.1271], ["N", 0.5, 0.3333, 0.1271], ["N", 0.6667, 0.6667, 0.1271], ["N", 0.8333, 1.0, 0.1271], ["N", 0.6667, 0.1667, 0.1271], ["N", 0.8333, 0.5, 0.1271], ["N", 0.0, 0.8333, 0.1271], ["N", 1.0, 0.3333, 0.1271], ["Ga", 0.1667, 0.6667, 0.1697], ["Ga", 0.3333, 1.0, 0.1697], ["Ga", 0.1667, 0.1667, 0.1697], ["Ga", 0.3333, 0.5, 0.1697], ["Ga", 0.5, 0.8333, 0.1697], ["Ga", 0.5, 0.3333, 0.1697], ["Ga", 0.6667, 0.6667, 0.1697], ["Ga", 0.8333, 1.0, 0.1697], ["Ga", 0.6667, 0.1667, 0.1697], ["Ga", 0.8333, 0.5, 0.1697], ["Ga", 0.0, 0.8333, 0.1697], ["Ga", 1.0, 0.3333, 0.1697], ["N", 0.0, 0.5, 0.1837], ["N", 0.1667, 0.8333, 0.1837], ["N", 0.0, 0.0, 0.1837], ["N", 0.1667, 0.3333, 0.1837], ["N", 0.3333, 0.6667, 0.1837], ["N", 0.3333, 0.1667, 0.1837], ["N", 0.5, 0.5, 0.1837], ["N", 0.6667, 0.8333, 0.1837], ["N", 0.5, 0.0, 0.1837], ["N", 0.6667, 0.3333, 0.1837], ["N", 0.8333, 0.6667, 0.1837], ["N", 0.8333, 0.1667, 0.1837], ["Ga", 0.0, 0.5, 0.2263], ["Ga", 0.1667, 0.8333, 0.2263], ["Ga", 0.0, 0.0, 0.2263], ["Ga", 0.1667, 0.3333, 0.2263], ["Ga", 0.3333, 0.6667, 0.2263], ["Ga", 0.3333, 0.1667, 0.2263], ["Ga", 0.5, 0.5, 0.2263], ["Ga", 0.6667, 0.8333, 0.2263], ["Ga", 0.5, 0.0, 0.2263], ["Ga", 0.6667, 0.3333, 0.2263], ["Ga", 0.8333, 0.6667, 0.2263], ["Ga", 0.8333, 0.1667, 0.2263], ["N", 0.1667, 0.6667, 0.2402], ["N", 0.3333, 1.0, 0.2402], ["N", 0.1667, 0.1667, 0.2402], ["N", 0.3333, 0.5, 0.2402], ["N", 0.5, 0.8333, 0.2402], ["N", 0.5, 0.3333, 0.2402], ["N", 0.6667, 0.6667, 0.2402], ["N", 0.8333, 1.0, 0.2402], ["N", 0.6667, 0.1667, 0.2402], ["N", 0.8333, 0.5, 0.2402], ["N", 0.0, 0.8333, 0.2402], ["N", 1.0, 0.3333, 0.2402], ["H", 0.3333, 1.0, 0.2625], ["H", 0.1667, 0.1667, 0.2625], ["H", 0.3333, 0.5, 0.2625], ["H", 0.5, 0.8333, 0.2625], ["H", 0.6667, 0.6667, 0.2625], ["H", 0.6667, 0.1667, 0.2625], ["H", 0.8333, 0.5, 0.2625], ["H", 0.0, 0.8333, 0.2625], ["H", 1.0, 0.3333, 0.2625], ["Al", 0.647, 0.5117, 0.9444], ["Al", 0.3183, 0.4983, 0.67], ["O", 0.4139, 0.4016, 0.8], ["Ga", 0.3633, 0.3142, 0.7648], ["O", 0.7286, 0.8448, 0.812], ["O", 0.4448, 0.9784, 0.7456], ["Al", 0.8664, 0.5656, 0.769], ["Al", 0.6189, 0.8253, 0.726], ["O", 0.2089, 0.9652, 0.7598], ["O", 0.9343, 0.1987, 0.9616], ["O", 0.6888, 0.4579, 0.7603], ["O", 0.0078, 0.9287, 0.7952], ["O", 0.4686, 0.4981, 0.748], ["Ga", 0.571, 0.1041, 0.7788], ["Al", 0.4753, 0.4656, 0.8896], ["O", 0.9585, 0.125, 0.8318], ["Al", 0.7954, 0.4889, 0.6651], ["Al", 0.045, 0.8732, 0.9338], ["O", 0.3704, 0.6625, 0.9604], ["O", 0.876, 0.5845, 0.8635], ["O", 0.2067, 0.4757, 0.7512], ["Al", 0.8447, 0.4244, 0.8748], ["Al", 0.3057, 0.8609, 0.8509], ["O", 0.0008, 0.1827, 0.7029], ["O", 0.9955, 0.4928, 0.963], ["O", 0.9507, 0.22, 0.7501], ["O", 0.383, 0.7652, 0.8611], ["O", 0.1907, 0.366, 0.8513], ["O", 0.4368, 0.5974, 0.9069], ["O", 0.6772, 0.2775, 0.8772], ["O", 0.4521, 0.7343, 0.7432], ["O", 0.2056, 0.0177, 0.9183], ["Ga", 0.0321, 0.1714, 0.6658], ["O", 0.9447, 0.4672, 0.7599], ["Al", 0.865, 0.2807, 0.7727], ["O", 0.6707, 0.7887, 0.8702], ["Al", 0.6366, 0.3211, 0.7319], ["O", 0.6612, 0.8299, 0.6508], ["O", 0.2298, 0.1525, 0.8267], ["O", 0.4748, 0.5234, 0.6501], ["Al", 0.4986, 0.2025, 0.8741], ["O", 0.949, 0.6844, 0.7971], ["Al", 0.9792, 0.1148, 0.9341], ["O", 0.1524, 0.7795, 0.8722], ["Al", 0.3678, 0.5578, 0.7285], ["O", 0.1696, 0.8237, 0.6526], ["O", 0.7962, 0.4708, 0.7031], ["Ga", 0.0502, 0.3847, 0.9418], ["Al", 0.6041, 0.5482, 0.7746], ["O", 0.209, 0.7131, 0.776], ["O", 0.4801, 0.1703, 0.7995], ["O", 0.5541, 0.8756, 0.9104], ["O", 0.8522, 0.1304, 0.65], ["O", 0.0435, 0.0115, 0.6535], ["Al", 0.334, 0.1959, 0.9259], ["O", 0.1501, 0.5296, 0.908], ["O", 0.2514, 0.4145, 0.7037], ["Al", 0.3792, 0.0718, 0.7274], ["Al", 0.7014, 0.9994, 0.9282], ["Al", 0.6952, 0.9599, 0.7923], ["O", 0.3781, 0.1469, 0.6496], ["O", 0.709, 0.9822, 0.7027], ["Al", 0.9128, 0.5575, 0.94], ["O", 0.6475, 0.8895, 0.9602], ["O", 0.9595, 0.8923, 0.8536], ["Al", 0.3137, 0.9726, 0.9443], ["Al", 0.8445, 0.8945, 0.8823], ["O", 0.4665, 0.5411, 0.8531], ["Al", 0.3392, 0.0796, 0.8212], ["Al", 0.0192, 0.3003, 0.8323], ["Al", 0.1155, 0.5265, 0.7744], ["O", 0.999, 0.9908, 0.9555], ["O", 0.1529, 0.8673, 0.964], ["O", 0.4507, 0.24, 0.7437], ["Al", 0.1176, 0.3099, 0.7306], ["O", 0.4788, 0.1837, 0.9128], ["Al", 0.1262, 0.0334, 0.7394], ["O", 0.5101, 0.5166, 0.9623], ["Al", 0.4976, 0.7457, 0.8837], ["Al", 0.0432, 0.0329, 0.8267], ["Al", 0.8383, 0.7741, 0.7966], ["Al", 0.9797, 0.7548, 0.8734], ["Al", 0.8537, 0.7726, 0.7268], ["O", 0.7513, 0.7176, 0.7614], ["O", 0.218, 0.0211, 0.7057], ["O", 0.9216, 0.8214, 0.9042], ["O", 0.8212, 0.6349, 0.9587], ["Al", 0.1201, 0.8317, 0.787], ["O", 0.1893, 0.211, 0.748], ["O", 0.75, 0.6128, 0.6513], ["O", 0.5587, 0.0291, 0.652], ["O", 0.7046, 0.2325, 0.7518], ["O", 0.3153, 0.8329, 0.9231], ["Al", 0.1416, 0.6539, 0.6647], ["O", 0.6745, 0.325, 0.6496], ["O", 0.2053, 0.3963, 0.9614], ["Al", 0.8624, 0.0641, 0.7289], ["O", 0.4286, 0.3106, 0.8655], ["O", 0.7032, 0.7382, 0.7064], ["Al", 0.9703, 0.6214, 0.7112], ["O", 0.7039, 0.1501, 0.9335], ["O", 0.0253, 0.386, 0.8001], ["O", 0.4465, 0.9605, 0.9643], ["O", 0.9661, 0.3694, 0.8624], ["O", 0.6637, 0.3649, 0.9565], ["O", 0.0375, 0.7032, 0.9221], ["O", 0.1761, 0.3328, 0.6497], ["O", 0.2659, 0.6134, 0.6498], ["Al", 0.6916, 0.9938, 0.6658], ["O", 0.6295, 0.5002, 0.9076], ["Al", 0.3665, 0.5084, 0.9411], ["Al", 0.1783, 0.7032, 0.9042], ["O", 0.5138, 0.9081, 0.7931], ["O", 0.7255, 0.9464, 0.7542], ["Al", 0.1061, 0.9149, 0.6767], ["O", 0.9682, 0.5342, 0.6496], ["O", 0.752, 0.1402, 0.7969], ["O", 0.9513, 0.6962, 0.7423], ["O", 0.9501, 0.9577, 0.7303], ["O", 0.6873, 0.6033, 0.81], ["O", 0.4017, 0.0472, 0.8552], ["Al", 0.6702, 0.2738, 0.9207], ["Al", 0.5295, 0.1702, 0.6655], ["Al", 0.3885, 0.8224, 0.7653], ["O", 0.3503, 0.1482, 0.9617], ["O", 0.2362, 0.894, 0.8177], ["Ga", 0.6236, 0.6814, 0.8361], ["O", 0.8493, 0.4236, 0.9144], ["O", 0.0602, 0.2671, 0.9121], ["O", 0.3442, 0.3535, 0.9183], ["Al", 0.3426, 0.3536, 0.8365], ["O", 0.4569, 0.643, 0.6928], ["O", 0.9629, 0.7651, 0.6923], ["Al", 0.6131, 0.6697, 0.6722], ["Al", 0.1132, 0.3908, 0.8834], ["Al", 0.4544, 0.8277, 0.9434], ["O", 0.1206, 0.6257, 0.701], ["O", 0.5387, 0.1824, 0.7026], ["O", 0.8459, 0.0119, 0.9089]]}, "definitions": "The barrier for holes is the channel's valence edge less the insulator's, and that for electrons is the insulator's conduction edge less the channel's. By our own rule, the glass's valence edge passes over one filled level for every 20 anions, which in oxides usually puts it 0.2 to 0.7 eV under the highest, and with nitrogen can put it further. Its conduction edge passes over up to as many empty levels that are spread over fewer than ten atoms.", "run_times": ["r²SCAN and HSE06 on the channel's crystal (4 atoms): 11 s on 16 vCPUs (Intel Xeon).", "melt, quench and vibrations of the glass with PET-MAD, 6 runs (125 atoms): 2,882 to 3,469 s each on 4 vCPUs (AMD EPYC).", "r²SCAN relaxation of the glass in the DFT code, 6 runs (125 atoms): 82 to 259 s each on 16 vCPUs (AMD EPYC).", "levels of the glass in the DFT code, once with HSE06 and twice with dielectric-dependent PBE0, 6 runs (125 atoms): 186 to 327 s each on 16 vCPUs (AMD EPYC).", "melt and quench of the insulator on the channel with PET-MAD, 10 runs (307 atoms): 750 to 2,864 s each on 16 vCPUs (AMD EPYC, Intel Xeon).", "r²SCAN relaxation of the stack in the DFT code, 10 runs (397 atoms): 287 to 621 s each on 16 vCPUs (AMD EPYC, Intel Xeon)."]}